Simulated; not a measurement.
{"formula": "V4Cr3Ru2", "space_group": "P-3m1", "property": "magnetocrystalline anisotropy and orbital moments", "method": {"name": "r²SCAN with spin–orbit coupling, in the projected form, by second variation, summed by tetrahedra", "program": "dft", "known_error": "On 20 ferromagnetic metals in our tests, given their measured structures and orders, it had the measured easy direction for 16 and the anisotropy constant within a factor of two for 10, but another order can reverse its sign. r²SCAN has no unique form for spins that can tilt. On 60 random magnets with small cells, in the DFT code but with smearing, older PAW data and coarser k-meshes, the spin–orbit part in its multicollinear form, which we trust less, differed from the projected form's by a median of 21%, and had the other sign for 6. In the projected form, second variation came within 10% of self-consistent runs for 56 of the 58 of those that had both."}, "notes": ["In the calculated order, spins are opposed in all of the Cr2–V1 pairs at 2.57 Å and in all of the Cr1–V2 pairs at 2.57 Å. An element's sites are numbered as they come in the structure. The real crystal's pattern can be another.", "The anisotropy is for 0 K, and includes the dipolar energy. We haven't tested the orbital moments against measurements.", "The remaining notes are on the crystal's structure and ground state.", "r²SCAN puts the magnetic metals Cr, Fe and Co too low in energy beside many of their compounds, so one that has been made can seem unstable, most of all where that element is among its competing phases.", "r²SCAN can give a metal moments that are too large, or that the real one lacks, and can choose the wrong order."], "values": {"anisotropy_constant_MJ_per_m3": 0.4, "anisotropy_energy_meV_per_magnetic_atom": 0.042, "easy_axis": "c", "direction_is_clear_of_the_k_point_error": true, "orbital_moments_μB": {"spins along c": {"V1": -0.023, "V2": -0.025, "Cr2": -0.008, "Ru": 0.024}, "spins along a": {"V1": -0.018, "V2": -0.023, "Cr2": -0.004, "Ru": 0.024}}}, "structure": {"cell": {"a": 4.197, "c": 7.783}, "sites": [["V", "2c", 0, 0, 0.3343], ["V", "2d", "1/3", "2/3", 0.1098], ["Cr", "1a", 0, 0, 0], ["Cr", "2d", "1/3", "2/3", 0.4432], ["Ru", "2d", "1/3", "2/3", 0.7811]], "relaxed_in": "r²SCAN", "starting_structure": "a calculated one from the Alexandria database"}, "ground_state": {"method": "r²SCAN", "program": "dft", "energy_above_hull_meV_per_atom": 49, "magnetic_order": "antiferromagnetic"}, "notes_on_the_results": {"notes": ["Spin–orbit coupling is added to the collinear state by second variation. In r²SCAN the spin moments within atomic spheres are V1 ±1.26, V2 ±1.14, Cr1 ±1.95, Cr2 ±2.24, Ru ±0.55 μB. The magnetic atoms are taken to be those of V1, V2, Cr1 and Cr2.", "The easy axis is c. Spins at right angles to it, along a, cost 0.042 meV per magnetic atom more, so K = 0.40 MJ/m³, to within about 0.01 from the k-points and how they are summed.", "In meV per magnetic atom, the energy along a less that along c is made of +0.0391 from spin–orbit coupling in second variation with smearing, +0.0002 from removing the smearing and +0.0031 from the dipolar fields between the atoms (without a sample's shape). Half the change in each element's spin–orbit energy is V +0.0025, Cr +0.0177, Ru +0.0178. That splits what two elements cause together equally between them, and would add up to the first part if second order were exact.", "Orbital moments are means over a site's atoms, projected on orthogonalised (Löwdin) atomic orbitals, in second variation, and positive where parallel to the atom's spin.", "The dipolar part is summed over the spin density of the run without spin–orbit coupling. It leaves out each atom's field on itself, taking an atom to be all the points that lie nearest to it. With touching spheres as the atoms, it would be +0.0033 meV per magnetic atom, in place of +0.0031.", "In its projected form, r²SCAN sees the spin density only along the direction that is being tested, so a tilt of the spins away from that direction has no exchange field.", "The finest k-mesh has 1,800 points. The directions' energies are summed on it by tetrahedra, which have no smearing but converge more slowly with the k-mesh. The density, the spin and orbital moments and the elements' shares have a Gaussian smearing of 0.1 eV. The PAW data and the cutoff, of 528 eV, are the defaults of the DFT code."]}, "run_times": {"this_property": ["r²SCAN single point (18 atoms, 225 k-points, spin-polarised): 32 s on 8 vCPUs (Intel Xeon).", "NumPy and SciPy, dipolar sum over the spin density: 8 s on 8 vCPUs (Intel Xeon).", "r²SCAN single point with force-theorem magnetic anisotropy, continued from the converged state (18 atoms, 225 k-points, 1,800-point k-mesh for the non-self-consistent bands, spin-polarised): 7.2 min on 8 vCPUs (Intel Xeon).", "Together these used 63 vCPU-minutes."]}}